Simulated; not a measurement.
{"formula": "Na2TlSbBr6", "space_group": "R3", "property": "Mössbauer parameters", "of": {"nucleus": "121Sb"}, "method": {"name": "r²SCAN+rVV10", "program": "dft", "known_error": "In our tests its isomer shifts missed 16 measured ones by 0.5 mm/s on average, and its quadrupole couplings missed 83 measured ones of various elements, three of them Sb's, by 10% in the median."}, "notes": ["The parameters are for atoms at rest. Velocities are for the γ ray of 37.13 keV. The coupling is eQVzz, for the ground level's tabulated quadrupole moment Q of −543 mb (Stone, IAEA, INDC(NDS)-0833, 2021).", "The isomer shift is against InSb, from the density at the nucleus by a straight line that is fitted to the measured shifts of 16 sites. In our tests that line put InSb itself at +0.47 mm/s, and not at zero. How well it ranks similar crystals hasn't been tested.", "Spin–orbit coupling is left out, which can move the gradients at and beside Tl and Sb. In our tests it moved some heavy elements' by next to nothing, and Bi's in Bi₂Se₃ by over half.", "The remaining notes are on the crystal's structure and ground state.", "Without spin–orbit coupling, the gap in r²SCAN+rVV10 of a halide of Tl or Pb is typically about 10% too narrow.", "With spin–orbit coupling a gap in r²SCAN+rVV10 is usually too narrow, so it needn't be nearer the real one than the gap without."], "values": {"sites": {"Sb": {"isomer_shift_mm_per_s": -9.6, "quadrupole_coupling_mm_per_s": 0.49, "Vzz_1e21_V_per_m2": -1.13, "asymmetry": 0, "Vzz_axis": "along c"}}}, "structure": {"cell": {"a": 7.452, "c": 20.242}, "sites": [["Na", "3a", 0, 0, 0], ["Na", "3a", 0, 0, 0.4799], ["Tl", "3a", 0, 0, 0.1918], ["Sb", "3a", 0, 0, 0.672], ["Br", "9b", 0.0012, 0.3439, 0.4134], ["Br", "9b", 0.0198, 0.6112, 0.2523]], "relaxed_in": "r²SCAN+rVV10", "starting_structure": "a calculated one from the Alexandria database"}, "ground_state": {"method": "r²SCAN+rVV10", "program": "dft", "energy_above_hull_meV_per_atom": 38, "magnetic_order": "none"}, "notes_on_the_results": {"notes": ["By Löwdin's projections, Sb's valence shell holds 1.96 s and 2.10 p electrons, of which the p orbital along the axis of Vzz holds 0.71 electrons, and the two across it 0.70 each on average. These counts move charge from anions to cations, so they compare only between sites with like neighbours, and to about 0.03 electron. In our tests an imbalance of under 0.2 electron followed the gradient poorly. In a few test crystals an s electron was worth about −19 mm/s of shift, and a p electron +1."]}, "run_times": {"this_property": ["r²SCAN+rVV10 single point with electric field gradients (10 atoms, 5×5×5 k-mesh): 31 s on 4 vCPUs (AMD EPYC).", "r²SCAN+rVV10 single point (10 atoms, 5×5×5 k-mesh): 41 s on 4 vCPUs (Intel Xeon).", "Together these used 4.8 vCPU-minutes."]}}